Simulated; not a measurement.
{"formula": "Tb2Te3", "space_group": "Fddd", "property": "Bader charges", "method": {"name": "r²SCAN+rVV10, with Bader's analysis of the density", "program": "our DFT code", "known_error": "In our tests on ten compounds of lanthanides with 4f in the core, our DFT code's charge on the lanthanide was 0.03 to 0.08 e higher than VASP's, and no other element's differed by more."}, "notes": ["A Bader charge is not an oxidation state: in a salt it's usually smaller, and in an alloy it also counts how the atoms share the space.", "Our own script averages the atoms' charges, and gives any maximum of the density on a bond between two like atoms of a non-metal or metalloid to those atoms.", "The values leave out spin–orbit coupling.", "The remaining notes are on the crystal's structure and ground state.", "Tb is calculated as trivalent, with its 4f electrons held in the core, so their moment and levels are left out. Its PAW file is pslibrary's, regenerated with an added f projector that was set by agreement with VASP.", "Without spin–orbit coupling, a narrow gap in r²SCAN+rVV10 of a compound of Sb, Te, Hg or Tl can be too wide as well as too narrow.", "With spin–orbit coupling a gap in r²SCAN+rVV10 is usually too narrow, so it needn't be nearer the real one than the gap without.", "The ground state's values with spin–orbit coupling are our DFT code's without it, plus the changes that VASP finds in r²SCAN, since our DFT code can't add it with our PAW files that hold 4f electrons in the core."], "caution": "The crystal's structure or ground state is in some doubt; see the notes after the results.", "structure": {"origin_choice": 2, "cell": {"a": 8.693, "b": 12.268, "c": 26.047}, "sites": [["Tb", "16g", 0.125, 0.125, 0.042], ["Tb", "16g", 0.125, 0.125, 0.3755], ["Te", "16e", 0.3776, 0.125, 0.125], ["Te", "32h", 0.1244, 0.3759, 0.2082]], "relaxed_in": "r²SCAN+rVV10", "starting_structure": "a calculated one from the Materials Project"}, "values": {"mean_charges_e": {"Tb": 1.76, "Te": -1.17}, "mean_basin_volumes_Å3": {"Tb": 18.1, "Te": 45.6}}, "ground_state": {"method": "r²SCAN+rVV10", "program": "our DFT code", "energy_above_hull_meV_per_atom": 0, "magnetic_order_without_4f_moments": "none"}, "notes_on_the_results": {"notes": ["The remaining notes are on the crystal's structure and ground state.", "Learned potentials relaxed some other structures of this formula and put them higher, and DFT didn't calculate them, so one may still be lower.", "The ground state's band edges weren't searched for again with spin–orbit coupling, so its gap with that may be too wide."]}, "run_times": {"this_property": ["Our DFT code, r²SCAN+rVV10 single point with Bader charges (20 atoms, 75 k-points): 27 s on 16 vCPUs (AMD EPYC)."]}}